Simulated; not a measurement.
{"fragment": "CH3C(CH3)CH3", "formula": "C4H9", "face": "HfN(100)", "about": "Part of a network of reactions for the thermal atomic layer deposition of HfN on itself. The slab was cut from the crystal at rev-vdW-DF2's lattice (a = 4.529 Å), and is 6.9 Å thick, with its lowest 50% of atoms held and Hf and N outermost. In rev-vdW-DF2 it had the lowest surface energy of 6 endings with the film's own formula, of 6 low-index faces that aren't polar, each in its smallest cell. In rev-vdW-DF2's tests of this slab with Cl, CO and an adatom, a finer k-mesh than the energies' moved an energy of adsorption by up to 0.02 eV (1.1%), a wider cell (where the site was the same) by 0.01 eV (0.6%), and more held layers by 0.07 eV (3.0%), where the percentages are of those energies' mean size. Its low work function can bring the program's warning of density in the vacuum, but 7.5 Å more vacuum moved the energies of NH₃, NH₂ and Br by at most 0.001 eV (0.1% of their binding). Vibrations are taken on a rigid slab, so by the reduced mass the stretch of a bond to one of its N, other than H's, can be a quarter or more too low.", "method": "Plane-wave PAW DFT. rev-vdW-DF2 made the structures and vibrations, from starts that learned potentials proposed, and r²SCAN+rVV10, optB88-vdW and RPBE are single points on those structures. optB88-vdW is close kin to rev-vdW-DF2, so their agreement shows little, and RPBE has no dispersion, so it binds large fragments too weakly. A star marks what is adsorbed. Each fragment is alone in its cell on a clean face, where a film that grows is crowded and rough. Energies are electronic, with no zero-point energy unless they say so. The slab is Hf40N40, with its lowest 40 atoms held, in a cell of 1.03 nm² by 25 Å, with a dipole correction. Its k-mesh is 2×2 shifted for structures and 3×3 for energies, which are extrapolated from a Gaussian smearing of 0.2 eV. Each energy had a search for lower electronic states. rev-vdW-DF2's also tested for a magnet, and the other methods have spin only where it found one. Free molecules and solids were relaxed in rev-vdW-DF2 too, in cells and meshes of their own, and each method has one cutoff for them and the slab. Atoms count as bonded within 1.22 times the sum of their covalent radii plus 0.1 Å, and hollows of different stacking aren't told apart. Wavenumbers are with the slab held still, so by the reduced mass the stretch of a bond to one of its atoms is too low, by up to about half where that atom is much the lighter.", "search": "The learned potential PET-MAD relaxed 112 starts, which were made by docking it at random sites. It then tried 64 changes to the lowest. Another learned potential relaxed 144 more starts. DFT relaxed 2 of the proposed structures.", "known_errors": ["Against 9 binding energies of H, O and small molecules on Ru, Rh and Ir, derived from measurements, the mean absolute error was 0.33 eV (29% of the mean size) in rev-vdW-DF2, 0.49 (43%) in r²SCAN+rVV10, 0.33 (29%) in optB88-vdW and 0.29 (25%) in RPBE. In rev-vdW-DF2, all of them were too strong. RPBE's error is mostly that of NH₃ and two alkanes, which it binds too weakly or not at all. In rev-vdW-DF2, 7 differences between them of over 0.2 eV (0.61 on average) were 25% off, and 100% had the right sign. So rev-vdW-DF2 missed our pass mark (0.2 eV and 25%, with differences under 50% off and 85% right in sign). Trends between faces are barely tested. No measured case had a halogen, a precursor or a large ligand, or was on Mo or a compound.", "A random 75 early fragments were searched again, about three times as hard and from another seed. In rev-vdW-DF2 that found a state over 0.1 eV lower (3% of a mean formation energy) in 6 of them, by at most 0.8 eV. The larger ones among them had had about 50 to 65 starts on PET-MAD, where later ones have 112."], "formation_energy_eV": {"reaction": "4 CH4(g) → CH3C(CH3)CH3* + 3.5 H2(g)", "rev-vdW-DF2": 1.71, "r²SCAN+rVV10": 1.71, "optB88-vdW": 1.54, "RPBE": 3.04, "range": "1.50 eV, 75% of their mean size (0.17 eV without RPBE)", "signs": "agree"}, "in_rev-vdW-DF2": {"bonded": "C to 1 Hf", "bonds_to_the_slab_Å": {"C5–Hf(s)": [2.36]}, "own_bonds_Å": {"C1–C5": 1.53, "C5–C6": 1.53, "C5–C10": 1.53}, "bader_charge_e": -0.69, "bader_charges_e": {"C1": -0.0, "C5": -0.3, "C6": -0.0, "C10": 0.02}, "work_function_eV": {"clean": 2.87, "with_it": 3.19}, "d_band_centre_of_the_bonded_atoms_when_clean_eV": 1.44, "largest_move_of_a_slab_atom_Å": 0.21, "wavenumbers_cm-1": "32 63 83 181 216 223 278 307 314 361 372 468 786 906 913 915 960 978 1112 1147 1151 1304 1317 1349 1405 1408 1427 1428 1443 1450 2783 2789 2825 2836 2840 2907 2938 2952 2956", "structure_Å": "C1 0.00 0.00 2.83; H2 0.22 -0.10 3.92; H3 -0.91 -0.58 2.63; H4 0.86 -0.50 2.32; C5 -0.15 1.47 2.40; C6 1.13 2.21 2.81; H7 1.07 3.29 2.60; H8 2.03 1.79 2.31; H9 1.35 2.10 3.90; C10 -1.32 2.07 3.19; H11 -2.27 1.56 2.96; H12 -1.16 2.00 4.29; H13 -1.46 3.14 2.95; Hf(s) -0.50 1.63 0.07"}, "run_times": ["a search for a fragment's poses with the learned potential PET-MAD (93 atoms): 609 s on 16 vCPUs (Intel Xeon).", "relaxations with a learned potential, and not DFT (93 atoms): 7 s on one shared H100.", "rev-vdW-DF2 relaxation of a slab, 3 runs (80 to 93 atoms): 41 to 532 s each on 16 vCPUs (AMD EPYC, Intel Xeon).", "rev-vdW-DF2 single point on a slab, with a search for lower electronic states, 3 runs (80 to 93 atoms): 50 to 641 s each on 16 vCPUs (AMD EPYC, Intel Xeon).", "r²SCAN+rVV10 single point on a slab, with a search for lower electronic states, 2 runs (80 to 93 atoms): 185 to 366 s each on 16 vCPUs (AMD EPYC, Intel Xeon).", "optB88-vdW single point on a slab, with a search for lower electronic states, 2 runs (80 to 93 atoms): 68 to 348 s each on 16 vCPUs (AMD EPYC, Intel Xeon).", "RPBE single point on a slab, with a search for lower electronic states, 2 runs (80 to 93 atoms): 60 to 95 s each on 16 vCPUs (AMD EPYC, Intel Xeon).", "rev-vdW-DF2 force constants of an adsorbate by finite differences in the DFT code, 3 runs (93 atoms): 518 to 990 s each on 16 vCPUs (Intel Xeon)."]}